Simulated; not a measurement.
{"formula": "LaSn2Te4", "space_group": "Cmcm", "property": "relaxed structure and formation energy", "method": {"name": "r²SCAN+rVV10", "program": "dft"}, "notes": ["A learned potential took the relaxation's first steps, and DFT finished it. No distortion of lower symmetry was looked for, except any that an order of spins or orbitals brings, so the crystal may be unstable against one.", "The values with spin–orbit coupling rest on a further run, with no atom moved. All the others leave it out.", "The hull is built from a list of measured and predicted phases of these elements, in the same method. Most of those were relaxed by a learned potential and then loosely by DFT, which in a few left the potential's cell as it was.", "The states at the Fermi level are averaged over about 0.1 eV.", "A label such as Te1 counts that element's sites, in the structure's order.", "The formation energy is relative to double hcp La, grey Sn and trigonal Te.", "Our list of phases has no other structure of this formula, so none was compared."], "values": {"formation_energy_eV_per_atom": -0.773, "energy_above_hull_meV_per_atom": 93, "cohesive_energy_eV_per_atom": 3.8, "band_gap_eV": 0.0, "states_at_fermi_level_per_eV_per_atom": 0.47, "unenhanced_sommerfeld_coefficient_mJ_per_K2_per_mol_of_atoms": 1.11, "density_g_per_cm3": 6.34, "volume_Å3_per_atom": 33.18, "magnetic_order": "none", "formation_energy_with_spin_orbit_eV_per_atom": -0.765, "band_gap_with_spin_orbit_eV": 0.0, "states_at_fermi_level_with_spin_orbit_per_eV_per_atom": 0.48, "dimensions_of_bonding": 3, "is_polar": false, "nearest_neighbours_Å": {"Sn–Te": 3.01, "La–Te": 3.18}, "neighbours": {"La": "8 Te (2 at 3.18, 4 at 3.31 and 2 at 3.97 Å)", "Sn": "6 Te at 3.01 to 3.16 Å [SnTe₆ octahedron]", "Te1": "4 Sn at 3.06 Å and 2 La at 3.97 Å", "Te2": "2 Sn at 3.01 Å and 2 La at 3.18 Å", "Te3": "3 Sn (1 at 3.02 and 2 at 3.16 Å) and 2 La at 3.31 Å"}, "lowest_mixture_of_other_formulas": [{"formula": "SnTe", "space_group": "Fm-3m", "share_of_atoms": 0.571, "formation_energy_eV_per_atom": -0.283, "structure_is_from": "the Materials Project"}, {"formula": "LaTe2", "space_group": "P4bm", "share_of_atoms": 0.429, "formation_energy_eV_per_atom": -1.642, "structure_is_from": "the Materials Project"}], "energy_above_that_mixture_meV_per_atom": 93}, "structure": {"cell": {"a": 4.38, "b": 14.453, "c": 14.675}, "sites": [["La", "4c", 0, 0.1044, 0.25], ["Sn", "8f", 0, 0.3649, 0.0603], ["Te", "4a", 0, 0, 0], ["Te", "4c", 0, 0.4446, 0.25], ["Te", "8f", 0, 0.2777, 0.6265]], "relaxed_in": "r²SCAN+rVV10", "before_relaxation": {"source": "a calculated one from the Alexandria database", "space_group": "Cmcm", "cell": {"a": 4.466, "b": 14.697, "c": 14.569}, "sites": [["La", "4c", 0, 0.1006, 0.25], ["Sn", "8f", 0, 0.3647, 0.0591], ["Te", "4a", 0, 0, 0], ["Te", "4c", 0, 0.4442, 0.25], ["Te", "8f", 0, 0.2794, 0.6316]]}}, "notes_on_the_results": {"notes": ["Through its 8 Te, La shares faces with 2 La, edges with 10 Sn, and corners with 2 La and 4 Sn. Through its 6 Te, Sn shares edges with 5 La and 5 Sn, and corners with 2 La and 3 Sn (Sn–Te–Sn 135 to 180°).", "No lower state came from starting with parallel or opposed spins."], "on_the_method": {"known_error": "On compounds with a large volume per atom in our tests, it missed measured formation enthalpies by 0.06 eV per atom and volumes by 1.7% on average. Its competing phases and elements may have used any of our builds. Put on one zero, their energies agreed within 0.13 meV per atom in nine of ten, but about one magnetic run in fifty ended in another state."}}, "run_times": {"relaxation_and_ground_state": ["The learned potential PET-MAD, first guess at the structure, which DFT may not use (14 atoms): 13 s on 4 vCPUs (Intel Xeon).", "r²SCAN+rVV10 single point, 2 runs (14 atoms): 18 s (80 k-points, light settings) and 59 s (24 k-points, spin-polarised) on 4 vCPUs (Intel Xeon).", "r²SCAN+rVV10 single point, 10 runs: from 9 s (14 atoms, 80 k-points, spin-polarised, light settings) to 40 s (28 atoms, 48 k-points, spin-polarised, light settings) on 16 vCPUs, summing to 3.8 min.", "r²SCAN+rVV10 relaxation (14 atoms, 80 k-points, 6 steps): 34 s on 16 vCPUs (Intel Xeon).", "r²SCAN+rVV10 single point with band energies (14 atoms, 96 k-points, bands at 118 k-points): 33 s on 16 vCPUs (Intel Xeon).", "r²SCAN+rVV10 single point with density of states (14 atoms, 40 k-points, 320-point k-mesh for the density of states): 45 s on 16 vCPUs (Intel Xeon).", "r²SCAN+rVV10+SOC single point with density of states (14 atoms, 40 k-points, 320-point k-mesh for the density of states): 70 s on 16 vCPUs (Intel Xeon).", "Together these used 1.9 vCPU-hours."]}}